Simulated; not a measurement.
{"formula": "Y3AsTe2", "space_group": "P-3m1", "property": "plasma frequency and Fermi velocity", "method": {"name": "r²SCAN+rVV10", "program": "The DFT code and BoltzTraP2 26.3.1", "known_error": "In our tests on 28 metals, its plasma frequencies missed the measured ones by 13% in the median and were mostly too high, most of all in the magnets Fe and FeSn, at 1.7 and 2.6 times the measured."}, "notes": ["BoltzTraP2 interpolated the bands from 1103 irreducible k-points. The sums over the Fermi surface are at 300 K, without spin–orbit coupling. The plasma frequency is Drude's, unscreened. All electrons are taken to have one mean free path λ, which isn't calculated. Correlations that make electrons heavier are left out."], "structure": {"cell": {"a": 4.233, "c": 10.598}, "sites": [["Y", "1a", 0, 0, 0], ["Y", "2d", "1/3", "2/3", 0.3584], ["As", "1b", 0, 0, 0.5], ["Te", "2d", "1/3", "2/3", 0.8262]], "relaxed_in": "r²SCAN+rVV10", "starting_structure": "a calculated one from the Open Quantum Materials Database"}, "values": {"plasma_frequency_eV": 4.28, "rms_fermi_velocity_1e5_m_per_s": 6.56, "resistivity_times_mean_free_path_1e-16_ohm_m2": 18.6, "lowest_plasma_frequency_eV": 4.26, "highest_plasma_frequency_eV": 4.29, "resistivity_times_mean_free_path_along_best_axis_1e-16_ohm_m2": 18.2, "resistivity_times_mean_free_path_along_worst_axis_1e-16_ohm_m2": 18.8}, "ground_state": {"method": "r²SCAN+rVV10", "program": "dft", "energy_above_hull_meV_per_atom": 30, "magnetic_order": "none"}, "notes_on_the_results": {"notes": ["The plasma frequency is 4.29 eV in the ab plane and 4.26 along c, with a root mean square of 4.28. On their own k-mesh, these sums have 0.45 states per eV and atom at the Fermi level.", "The resistivity times λ is 18.8 × 10⁻¹⁶ Ω m² in the ab plane and 18.2 along c, with a harmonic mean of 18.6.", "The remaining notes are on the crystal's structure and ground state.", "Another structure of this formula, one from Alexandria in space group C2/m, lies 17 meV per atom below the crystal."]}, "run_times": {"this_property": ["r²SCAN+rVV10 single point with band energies (6 atoms, 243 k-points, bands at 68 k-points): 22 s on 4 vCPUs (Intel Xeon).", "r²SCAN+rVV10 single point with band energies, 6 runs (6 atoms, 243 k-points): from 6 s (bands at 320 k-points) to 20 s (bands at 1,103 k-points) on 16 vCPUs, summing to 63 s.", "BoltzTraP2, band interpolation and Boltzmann transport, 4 runs (6 atoms, 4 bands): from 6 s (68 irreducible k-points) to 10 s (1,103 irreducible k-points) on 4 vCPUs (AMD EPYC), summing to 28 s.", "Together these used 20 vCPU-minutes."]}}